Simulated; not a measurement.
{"formula": "Y5InSi2", "space_group": "I4/mcm", "property": "Bader charges", "method": {"name": "r²SCAN, with Bader's analysis of the density", "program": "our DFT code", "known_error": "In our tests on over 100 crystals, our DFT code's and VASP's mean charges of an element differed by 0.01 e in the median, and by about 0.3 e at most, in perchlorates, where our DFT code's match a calculation with all the electrons."}, "notes": ["Sites are numbered by element in the order of the structure's list, and are given only where an element's atoms differ by 0.05 e or more.", "A Bader charge is not an oxidation state: in a salt it's usually smaller, and in an alloy it also counts how the atoms share the space.", "Our own script averages the atoms' charges, and gives any maximum of the density on a bond between two like atoms of a non-metal or metalloid to those atoms.", "Electrons between the atoms, as in an electride, count as an atom's unless the density has a maximum there."], "structure": {"cell": {"a": 7.782, "c": 13.851}, "sites": [["Y", "4c", 0, 0, 0], ["Y", "16l", 0.1624, 0.6624, 0.1386], ["In", "4a", 0, 0, 0.25], ["Si", "8h", 0.3617, 0.8617, 0]], "relaxed_in": "r²SCAN", "starting_structure": "a calculated one from the Alexandria database"}, "values": {"mean_charges_e": {"Y": 1.41, "In": -2.58, "Si": -2.21}, "charges_of_unlike_sites_e": {"Y1": 1.48, "Y2": 1.39}, "mean_basin_volumes_Å3": {"Y": 19.5, "In": 46.8, "Si": 32.5}, "electrons_outside_the_atoms_per_formula_unit": null}, "ground_state": {"method": "r²SCAN", "program": "our DFT code", "energy_above_hull_meV_per_atom": 0, "magnetic_order": "antiferromagnetic"}, "notes_on_the_results": {"notes": ["The density has maxima away from the nuclei, whose electrons belong to no atom.", "Some maxima of the density away from the nuclei are so faint that a small change of the density could remove them, so we give no value for the electrons outside the atoms. Summed over a formula unit's atoms, the charges equal the number of those electrons, so the mean charges share that doubt.", "The remaining notes are on the crystal's structure and ground state.", "Each spin is spread over several atoms or lies between them. The spin density's absolute value adds up to 1.20 μB per formula unit, and the moments within atomic spheres, without their signs, to 0.33. The state that counts as parallel spins has a net moment of 0.89 μB per formula unit. DFT often gives a metal weak moments that the real one lacks, so this one's may not be real.", "Another opposed order of its spins, which wasn't relaxed, may lie as low, and would have somewhat different moments and bands."]}, "run_times": {"this_property": ["Our DFT code, r²SCAN single point with Bader charges (32 atoms, 128 k-points, spin-polarised): 9.1 min on 4 vCPUs (Intel Xeon)."]}}